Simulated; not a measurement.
{"formula": "Ca5Al2Bi6", "space_group": "Pbam", "property": "electric field gradients and quadrupole couplings", "method": {"name": "r²SCAN+rVV10", "program": "dft", "known_error": "In our tests on 74 crystals, 83 quadrupole couplings of various elements lay typically 10% from the measured ones, and within 25% four times in five, though small ones can be far off."}, "notes": ["The gradients are for atoms at rest. Vzz is the tensor's principal value of largest size. A coupling is the size of eQVzz/h, for the isotope's tabulated quadrupole moment Q (Stone, IAEA, INDC(NDS)-0833, 2021, and for Bi arXiv:2503.19488). A site's number counts its element's sites in the structure's order. The gradients are calculated with harder PAW data than usual, which can change the gradients at elements other than Bi by about a tenth.", "Spin–orbit coupling is left out, which can move the gradients at and beside Bi. In our tests it moved some heavy elements' by next to nothing, and Bi's in Bi₂Se₃ by over half.", "The remaining notes are on the crystal's structure and ground state.", "A crystal with this formula and space group has been made, but this one began from another, predicted structure, and needn't have the same arrangement of atoms.", "Without spin–orbit coupling, the gap in r²SCAN+rVV10 of a compound of Pb, Bi or Po can be far wider than the real one, as it is in PbTe and Bi₂Te₃.", "With spin–orbit coupling a gap in r²SCAN+rVV10 is usually too narrow, so it needn't be nearer the real one than the gap without."], "structure": {"cell": {"a": 12.174, "b": 14.298, "c": 4.57}, "sites": [["Ca", "2a", 0, 0, 0], ["Ca", "4g", 0.0919, 0.2454, 0], ["Ca", "4g", 0.1698, 0.5186, 0], ["Al", "4h", 0.1674, 0.7119, 0.5], ["Bi", "4g", 0.1634, 0.8248, 0], ["Bi", "4h", 0.0313, 0.3973, 0.5], ["Bi", "4h", 0.155, 0.0917, 0.5]], "relaxed_in": "r²SCAN+rVV10", "starting_structure": "a calculated one from the Alexandria database"}, "values": {"sites": {"Ca1": {"Vzz_1e21_V_per_m2": 1.06, "asymmetry": 0.15, "isotope": "43Ca", "quadrupole_coupling_size_MHz": 1.04, "highest_NQR_line_MHz": 0.223}, "Ca2": {"Vzz_1e21_V_per_m2": -1.11, "asymmetry": 0.08, "isotope": "43Ca", "quadrupole_coupling_size_MHz": 1.1, "highest_NQR_line_MHz": 0.235}, "Ca3": {"Vzz_1e21_V_per_m2": 1.47, "asymmetry": 0.28, "isotope": "43Ca", "quadrupole_coupling_size_MHz": 1.45, "highest_NQR_line_MHz": 0.308}, "Al": {"Vzz_1e21_V_per_m2": 1.11, "asymmetry": 0.26, "isotope": "27Al", "quadrupole_coupling_size_MHz": 3.94, "highest_NQR_line_MHz": 1.17}, "Bi1": {"Vzz_1e21_V_per_m2": -55.2, "asymmetry": 0.45, "Vzz_axis": "at 85° to its shortest bond (to Al)", "isotope": "209Bi", "quadrupole_coupling_size_MHz": 564, "highest_NQR_line_MHz": 92.4}, "Bi2": {"Vzz_1e21_V_per_m2": 86.5, "asymmetry": 0.68, "Vzz_axis": "towards a neighbouring Bi", "isotope": "209Bi", "quadrupole_coupling_size_MHz": 882, "highest_NQR_line_MHz": 141}, "Bi3": {"Vzz_1e21_V_per_m2": 35.4, "asymmetry": 0.54, "Vzz_axis": "towards a neighbouring Al", "isotope": "209Bi", "quadrupole_coupling_size_MHz": 362, "highest_NQR_line_MHz": 58.8}}}, "ground_state": {"method": "r²SCAN+rVV10", "program": "dft", "energy_above_hull_meV_per_atom": 0, "magnetic_order": "none"}, "notes_on_the_results": {"notes": ["By Löwdin's projections, Bi1's p orbital along the axis of Vzz holds 1.48 electrons, and the two across it 1.17 each on average; Bi2's p orbital along the axis of Vzz holds 0.97 electrons, and the two across it 1.38 each on average; Bi3's p orbital along the axis of Vzz holds 1.19 electrons, and the two across it 1.43 each on average. These counts move charge from anions to cations, so they compare only between sites with like neighbours, and to about 0.03 electron. In our tests such counts followed large changes of a gradient, but not always those of about 10%.", "The remaining notes are on the crystal's structure and ground state.", "Spin–orbit coupling takes the ground state's density of states at the Fermi level from 0.00 to 0.04 per eV per atom."]}, "run_times": {"this_property": ["r²SCAN+rVV10 single point with electric field gradients (26 atoms, 60 k-points, 800 eV cutoff): 1.8 min on 16 vCPUs (Intel Xeon).", "r²SCAN+rVV10 single point (26 atoms, 60 k-points): 38 s on 16 vCPUs (Intel Xeon).", "Together these used 38 vCPU-minutes."]}}